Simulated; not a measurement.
{"property": "charge levels of a point defect", "host": "bixbyite Y₂O₃", "formula": "Y2O3", "space_group": "Ia-3", "defect": "an interstitial H", "symbol": "H_i", "method": "The defects' values and the gaps are calculated by DFT, and not measured. The main ones are the hybrid HSE06's, with PBE0's and r²SCAN's beside them where those were obtained. The program is the DFT code, a plane-wave PAW code, at 420 eV, with one mean-value k-point in each supercell. In every functional the cell is held at r²SCAN's lattice, and the host's sites and the distances between them are r²SCAN's. At each charge r²SCAN relaxed many starts in the small cell (sites, bonds made or broken, spins and random moves), and the best of those in the main cell. HSE06 then relaxed the best few at the charges that might be stable, with further starts where a carrier might settle on one atom. PBE0, whose gap is wider, relaxed HSE06's lowest states again. Charged cells have Kumagai and Oba's correction (Phys. Rev. B 89, 195205), by our own code, with the static permittivity. Band edges are the perfect crystal's in the same functional, a hybrid's from a coarse mesh plus r²SCAN's change to a fine one, and they aren't shifted to the measured gap. As a check of the size, r²SCAN's lowest structures were relaxed again in the large cell. There is no spin–orbit coupling, dispersion term or vibrational energy. Each run's spin is collinear and fixed. Open shells with no net spin were tried only on dangling bonds in a covalent crystal, or where some moments had turned over by themselves. Holes on separate anions were mostly tried only with parallel spins, so their net spin is undecided.", "known_error": "Against 60 measured levels of pairs, most of them in Si and none a deep one in an oxide, this method's HSE06 missed by 0.09 eV on average and by at most 0.42, so close levels or spins may be in the wrong order, and 14 of the 60 came out metastable or at or beyond a band's edge. Against 18 measured binding energies HSE06 missed by 0.21 eV on average and by at most 0.74, nearly always binding too strongly. Other functionals' values weren't checked against measurements. Levels in wide-gap oxides and nitrides are probably less sure, since they move with the share of exact exchange. The large cell moved about 95% of r²SCAN's levels and bindings by 0.09 eV or less, though it tends to move a layered host's further. Searching 61 defects again, with three times the random moves, found a lower state in HSE06 for 5 of them, by 0.2 to 0.5 eV, and at 7 of 183 stable charges.", "definitions": "Each charge has the lowest sites, shape and spin that were found for it, so a level may join states on unlike sites. Levels are thermodynamic. Stable charges, structures and unlabelled values are HSE06's. A level at or just beyond an edge is of a localised state, and may lie inside the real gap, above all where HSE06's is too narrow. Another functional's values are for the same charges, from its own valence band, and may lie outside its own gap. They're left out where no such state was obtained in it, or its lowest isn't counted. A state isn't counted if a carrier has over 30% of its weight spread on the far half of the atoms, so shallow, hydrogen-like levels are missing, and such a donor or acceptor shows as charged across the gap. Nor is one in which the host breaks down at an extreme charge, by joining its anions with more holes than the parts bring or by further atoms leaving their sites, though most that have a milder charge's shape do count, as do most pairs with v_O at +2. Such states weren't searched in full. A state's energy is its cell's less the perfect cell's, with its electrons exchanged at the valence band's top and no reservoir for its atoms. Its nearest atoms are in Å from its middle. An atom's moment is the spin in its share of the cell, which can be a neighbour's dangling bond's. A small v is a vacancy.", "band_gap_eV": {"HSE06": 5.66, "PBE0": 6.38, "r2SCAN": 4.68}, "stable_charges_in_HSE06": [1, -1], "charge_transition_levels": [{"transition": "(+1/-1)", "above_valence_band_eV": {"HSE06": 3.49, "PBE0": 3.87, "r2SCAN": 2.67, "r2SCAN_in_the_large_cell": 2.66}, "below_conduction_band_in_HSE06_eV": 2.17}], "levels_of_metastable_charges_between": [{"transition": "(+1/0)", "above_valence_band_eV": {"HSE06": 5.18, "r2SCAN": 4.14}, "below_conduction_band_in_HSE06_eV": 0.47}, {"transition": "(0/-1)", "above_valence_band_eV": {"HSE06": 1.79, "r2SCAN": 1.19}, "below_conduction_band_in_HSE06_eV": 3.86}], "states": [{"method": "HSE06", "charge": 1, "stable_for_fermi_levels_eV": [0.0, 3.49], "net_spin_μB": 0, "structure": "One H lies between the sites, with 1 O at 0.98 Å.", "energy_eV": {"HSE06": -18.723}, "of_which_Kumagai_Oba_correction_eV": 0.126, "nearest_atoms": ["H 0.00 0.00 0.00", "O -0.62 0.68 0.36", "O 1.22 -1.35 0.48", "Y 0.30 -0.33 2.28", "Y 0.27 2.47 -0.99", "Y -2.49 0.04 -0.98", "O -1.23 -1.54 -1.94", "O 1.73 1.01 -1.94", "O -1.14 1.33 -2.39", "Y 0.25 -2.94 -0.91", "Y 2.92 -0.61 -0.90"]}, {"method": "HSE06", "charge": 0, "stable_for_fermi_levels_eV": null, "net_spin_μB": 1, "structure": "One H lies between the sites, with 6 O at 2.43 to 2.51 Å and 4 Y at 2.44 to 2.48 Å. Its largest moments, in μB, are 0.62 on H.", "energy_eV": {"HSE06": -13.539}, "of_which_Kumagai_Oba_correction_eV": 0}, {"method": "HSE06", "charge": -1, "stable_for_fermi_levels_eV": [3.49, 5.66], "net_spin_μB": 0, "structure": "One H lies between the sites, with 4 Y at 2.31 to 2.32 Å and 6 O at 2.54 to 2.59 Å.", "energy_eV": {"HSE06": -11.745}, "of_which_Kumagai_Oba_correction_eV": 0.1, "nearest_atoms": ["H 0.00 0.00 0.00", "Y 1.35 1.13 -1.49", "Y -1.49 -1.35 -1.13", "Y -1.13 1.49 1.35", "Y 1.34 -1.34 1.34", "O -2.50 -0.05 0.45", "O 0.05 -0.45 -2.50", "O 0.45 2.50 0.05", "O 0.05 -2.59 -0.07", "O -0.07 -0.05 2.59", "O 2.59 0.07 0.05"]}, {"method": "HSE06", "charge": -2, "stable_for_fermi_levels_eV": null, "net_spin_μB": 1, "structure": "One H lies between the sites, with 4 Y at 2.30 to 2.38 Å and 6 O at 2.53 to 2.60 Å. Its largest moments, in μB, are 0.11 on Y.", "energy_eV": {"HSE06": -5.85}, "of_which_Kumagai_Oba_correction_eV": 0.392}], "search": {"charges_tried": [-3, -2, -1, 0, 1], "r2SCAN_relaxations_in_the_small_cell": 271, "r2SCAN_relaxations_in_the_main_cell": 22, "HSE06_relaxations": 4}, "host_crystal": {"lattice": "relaxed in r²SCAN", "primitive_cell_Å": ["5.3046 5.3046 5.3046", "5.3046 -5.3046 -5.3046", "-5.3046 5.3046 -5.3046"], "atoms_Å": ["Y 0.0000 0.0000 0.0000", "Y 0.0000 5.3046 0.0000", "Y 0.0000 0.0000 -5.3046", "Y 5.3046 0.0000 0.0000", "Y -2.3069 5.3046 -2.6523", "Y 7.6115 0.0000 -2.6523", "Y 2.3069 0.0000 -2.6523", "Y 2.9977 5.3046 -2.6523", "Y 2.6523 2.9977 0.0000", "Y 2.6523 2.3069 -5.3046", "Y 7.9569 2.3069 0.0000", "Y -2.6523 2.9977 -5.3046", "Y 0.0000 2.6523 -7.6115", "Y 5.3046 2.6523 2.3069", "Y 5.3046 2.6523 -2.9977", "Y 0.0000 2.6523 -2.3069", "O 1.0434 1.4936 -3.9266", "O 4.2612 3.8110 -1.3780", "O -1.0434 3.8110 -3.9266", "O 6.3480 1.4936 -1.3780", "O 1.0434 9.1156 -1.3780", "O 4.2612 -3.8110 -3.9266", "O -1.0434 6.7981 -1.3780", "O 6.3480 -1.4936 -3.9266", "O 1.3780 6.3480 -3.8110", "O 3.9266 -1.0434 -1.4936", "O 1.3780 4.2612 -1.4936", "O 3.9266 1.0434 -3.8110", "O 3.9266 6.3480 3.8110", "O 1.3780 -1.0434 -9.1156", "O 3.9266 4.2612 1.4936", "O 1.3780 1.0434 -6.7981", "O 1.4936 6.6826 1.0434", "O 3.8110 -1.3780 -6.3480", "O 3.8110 6.6826 -1.0434", "O 1.4936 -1.3780 -4.2612", "O 3.8110 3.9266 -4.2612", "O 1.4936 1.3780 -1.0434", "O 1.4936 3.9266 -6.3480", "O 3.8110 1.3780 1.0434"], "static_permittivity_in_r2SCAN_xx_yy_zz": [12.8, 12.8, 12.8], "supercells": {"small": {"atoms": 80, "nearest_image_Å": 10.6}, "main": {"atoms": 160, "nearest_image_Å": 15, "matrix": [[-1, 1, 0], [0, -1, 1], [1, 2, 1]], "k_point": [-0.02, -0.23, -0.25]}, "large": {"atoms": 320, "nearest_image_Å": 18.4}}}, "notes_on_the_results": {"notes_with_values_in_HSE06_unless_they_name_another_method": ["In HSE06 the host traps a hole by itself, 0.13 eV from the band's edge, so a further one that a defect holds no more than 0.05 eV deeper isn't counted."]}, "run_times": ["search of many r²SCAN relaxations, four at a time, in the small cell, 5 runs (81 atoms): 601 to 2,044 s each on 16 vCPUs (AMD EPYC).", "r²SCAN relaxation, in the main cell, 23 runs: 56 to 385 s each on 8 vCPUs (AMD EPYC).", "HSE06 band edges, in the primitive cell (40 atoms): 18 s on 32 vCPUs (AMD EPYC).", "r²SCAN band edges, in the primitive cell, 2 runs (40 atoms): 7 to 10 s each on 32 vCPUs (AMD EPYC).", "HSE06 relaxation, in the main cell, 5 runs: 6 to 15 s each on one H100.", "r²SCAN relaxation, in the large cell, 4 runs: 5 to 14 s each on one H100.", "PBE0 relaxation, in the main cell, 4 runs: 6 to 10 s each on one H100.", "PBE0 band edges, in the primitive cell (40 atoms): 13 s on 32 vCPUs (AMD EPYC)."]}